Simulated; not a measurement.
{"formula": "Y3Mg3Pd2Zn", "space_group": "P-62m", "property": "plasma frequency and Fermi velocity", "method": {"name": "r²SCAN", "program": "The DFT code and BoltzTraP2 26.3.1", "known_error": "In our tests on 28 metals, its plasma frequencies missed the measured ones by 13% in the median and were mostly too high, most of all in the magnets Fe and FeSn, at 1.7 and 2.6 times the measured."}, "notes": ["BoltzTraP2 interpolated the bands from 612 irreducible k-points. The sums over the Fermi surface are at 300 K, without spin–orbit coupling. The plasma frequency is Drude's, unscreened. All electrons are taken to have one mean free path λ, which isn't calculated. Correlations that make electrons heavier are left out."], "values": {"plasma_frequency_eV": 3.94, "rms_fermi_velocity_1e5_m_per_s": 4.21, "resistivity_times_mean_free_path_1e-16_ohm_m2": 14.5, "lowest_plasma_frequency_eV": 2.89, "highest_plasma_frequency_eV": 5.47, "resistivity_times_mean_free_path_along_best_axis_1e-16_ohm_m2": 7.82, "resistivity_times_mean_free_path_along_worst_axis_1e-16_ohm_m2": 25.5}, "structure": {"cell": {"a": 7.502, "c": 4.042}, "sites": [["Y", "3f", 0.4164, 0, 0], ["Mg", "3g", 0.754, 0, 0.5], ["Pd", "2d", "1/3", "2/3", 0.5], ["Zn", "1a", 0, 0, 0]], "relaxed_in": "r²SCAN", "starting_structure": "a calculated one from the Open Quantum Materials Database"}, "ground_state": {"method": "r²SCAN", "program": "dft", "energy_above_hull_meV_per_atom": 15, "magnetic_order": "none"}, "notes_on_the_results": {"notes": ["The plasma frequency is 2.89 eV in the ab plane and 5.47 along c, with a root mean square of 3.94. On their own k-mesh, these sums have 0.73 states per eV and atom at the Fermi level.", "The resistivity times λ is 25.5 × 10⁻¹⁶ Ω m² in the ab plane and 7.82 along c, with a harmonic mean of 14.5."]}, "run_times": {"this_property": ["r²SCAN single point with band energies, 2 runs (9 atoms, 270 k-points): 19 s (bands at 49 k-points) and 37 s (bands at 108 k-points) on 4 vCPUs (AMD EPYC).", "r²SCAN single point with band energies, 5 runs (9 atoms, 270 k-points): from 12 s (bands at 228 k-points) to 27 s (bands at 320 k-points) on 16 vCPUs (AMD EPYC), summing to 99 s.", "BoltzTraP2, band interpolation and Boltzmann transport, 4 runs (9 atoms, 6 bands): from 4 s (49 irreducible k-points) to 8 s (612 irreducible k-points) on 4 vCPUs (AMD EPYC), summing to 25 s.", "Together these used 32 vCPU-minutes."]}}